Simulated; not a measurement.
{"formula": "K3PmDy2Se6", "space_group": "C2/m", "property": "relaxed structure and formation energy", "method": {"name": "r²SCAN+rVV10", "program": "our DFT code"}, "notes": ["A learned potential took the relaxation's first steps, and DFT finished it. No distortion of lower symmetry was looked for, except any that an order of spins or orbitals brings, so the crystal may be unstable against one.", "The hull is built from a list of measured and predicted phases of these elements, in the same method. Most of those were relaxed by a learned potential and then loosely by DFT, which in a few left the potential's cell as it was.", "The density takes Pm's mass number as 145.", "A label such as K1 counts that element's sites, in the structure's order.", "The formation energy is relative to bcc K, double hcp Pm, hcp Dy (taken without spin, though weak 5d moments would lower that metal by about 20 meV per atom in r²SCAN with 4f frozen) and trigonal Se.", "Our list of phases has no other structure of this formula, so none was compared.", "Pm and Dy are calculated as trivalent, with their 4f electrons held in the core, so those moments and levels are left out. Their PAW files are pslibrary's, regenerated with an added f projector that was set by agreement with VASP.", "Holding 4f in the core leaves false steps in formation energy from one lanthanide to the next. The energy above the hull mostly cancels these steps. A frozen 4f shell overstates the lanthanides' contraction. In our r²SCAN tests against measured cells, insulators' volumes were typically 2% too large with Pr or Nd and 1 to 2% too small with Dy to Tm, against 0.5% too large with Y, La or Lu.", "Promethium has no stable isotope, so this crystal is radioactive.", "The gap in r²SCAN+rVV10 is usually too narrow, but the 4f levels that are left out, above all Pr's and Tb's, can really lie inside a wide gap, and make the real one narrower still."], "values": {"formation_energy_eV_per_atom": -2.052, "energy_above_hull_meV_per_atom": 2, "band_gap_eV": 2.2, "gap_is_direct": false, "least_direct_gap_eV": 2.68, "density_g_per_cm3": 5.07, "volume_Å3_per_atom": 28.93, "magnetic_order_without_4f_moments": "none", "dimensions_of_bonding": 3, "is_polar": false, "nearest_neighbours_Å": {"Dy–Se": 2.88, "Pm–Se": 2.94, "K–Se": 3.24}, "neighbours": {"K1": "6 Se (2 at 3.24 and 4 at 3.29 Å) [KSe₆ octahedron, angles 79 to 101°]", "K2": "6 Se (2 at 3.25, 2 at 3.28 and 2 at 3.29 Å) [KSe₆ octahedron, angles 79 to 101°]", "Pm": "6 Se at 2.94 Å [PmSe₆ octahedron, angles 86 to 94°]", "Dy": "6 Se at 2.88 Å [DySe₆ octahedron, angles 86 to 93°]", "Se1": "2 Dy at 2.88 Å, 1 Pm at 2.94 Å and 3 K (1 at 3.24 and 2 at 3.28 Å)", "Se2": "2 Dy at 2.88 Å, 1 Pm at 2.94 Å and 3 K (1 at 3.25 and 2 at 3.29 Å)"}, "lowest_mixture_of_other_formulas": [{"formula": "KDySe2", "space_group": "R-3m", "share_of_atoms": 0.667, "formation_energy_eV_per_atom": -2.059, "structure_is_by_analogy": true}, {"formula": "KPmSe2", "space_group": "R-3m", "share_of_atoms": 0.333, "formation_energy_eV_per_atom": -2.043, "structure_is_by_analogy": true}], "energy_above_that_mixture_meV_per_atom": 2}, "structure": {"cell": {"a": 7.283, "b": 12.617, "c": 7.938, "beta": 107.82}, "sites": [["K", "2a", 0, 0, 0], ["K", "4g", 0, 0.3348, 0], ["Pm", "2d", 0, 0.5, 0.5], ["Dy", "4h", 0, 0.1669, 0.5], ["Se", "4i", 0.2296, 0, 0.7089], ["Se", "8j", 0.2399, 0.33, 0.7094]], "relaxed_in": "r²SCAN+rVV10", "before_relaxation": {"source": "a calculated one from the Alexandria database", "space_group": "C2/m", "cell": {"a": 7.359, "b": 12.746, "c": 8.072, "beta": 107.7}, "sites": [["K", "2a", 0, 0, 0], ["K", "4g", 0, 0.3343, 0], ["Pm", "2d", 0, 0.5, 0.5], ["Dy", "4h", 0, 0.1668, 0.5], ["Se", "4i", 0.2293, 0, 0.7065], ["Se", "8j", 0.2387, 0.3302, 0.7066]]}}, "notes_on_the_results": {"notes": ["Through its 6 Se, Pm shares edges with 6 Dy. Through its 6 Se, Dy shares edges with 3 Pm and 3 Dy. That count leaves out K.", "No moments survive from a start with parallel spins.", "The band gap is indirect, from Γ to the zone-boundary point k = (0, 1, 0). The least direct gap lies at a point near k = (0, 0.85, 0). Here k is in the reciprocal axes of the conventional cell."], "on_the_method": {"known_error": "On compounds with a large volume per atom in our tests, it missed measured formation enthalpies by 0.06 eV per atom and volumes by 1.7% on average. Its competing phases and elements may have used any of our builds. Put on one zero, their energies agreed within 0.13 meV per atom in nine of ten, but about one magnetic run in fifty ended in another state."}}, "run_times": {"relaxation_and_ground_state": ["The learned potential PET-OMat, first guess at the structure, which DFT may not use (12 atoms): 11 s on 4 vCPUs (AMD EPYC).", "Our DFT code, r²SCAN+rVV10 single point (12 atoms, 24 k-points, spin-polarised): 49 s on 4 vCPUs (Intel Xeon).", "Our DFT code, r²SCAN+rVV10 single point (12 atoms, 108 k-points): 11 s on 16 vCPUs (Intel Xeon).", "Our DFT code, r²SCAN+rVV10 relaxation (12 atoms, 24 k-points, 5 steps): 16 s on 16 vCPUs (Intel Xeon).", "Our DFT code, r²SCAN+rVV10 single point with band energies, 3 runs (12 atoms, 30 k-points): from 9 s (bands at 47 k-points) to 18 s (bands at 69 k-points) on 16 vCPUs (Intel Xeon), summing to 36 s.", "Together these used 21 vCPU-minutes."]}}